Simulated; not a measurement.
{"formula": "CoPd2Sn4", "space_group": "R-3m", "property": "magnetic moments under pressure", "method": {"name": "r²SCAN, from cells of slightly less and more volume with the shape and atoms relaxed, at 0 K", "program": "dft", "known_error": "In our tests of r²SCAN on three strongly magnetic metals, the net moment's fall with pressure was within 12% of the measured one in two of them, but three times too small in YFe₂, and in 29 crystals whose d ln m/d ln V was 1 or more, another meta-GGA found no magnetic order in half, and typically differed by a factor of two in the rest."}, "notes": ["The values leave out spin–orbit coupling.", "The remaining notes are on the crystal's structure and ground state.", "r²SCAN puts the magnetic metals Cr, Fe and Co too low in energy beside many of their compounds, so one that has been made can seem unstable, most of all where that element is among its competing phases."], "caution": "Some of these results are doubtful; see the notes after them.", "values": {"log_moment_slope_with_log_volume": null, "hydrostatic_bulk_modulus_GPa": null}, "structure": {"cell": {"a": 4.201, "c": 27.893}, "sites": [["Co", "3a", 0, 0, 0], ["Pd", "6c", 0, 0, 0.0934], ["Sn", "6c", 0, 0, 0.1998], ["Sn", "6c", 0, 0, 0.3737]], "relaxed_in": "r²SCAN", "starting_structure": "a calculated one from the Alexandria database"}, "ground_state": {"method": "r²SCAN", "program": "dft", "energy_above_hull_meV_per_atom": 85, "magnetic_order": "antiferromagnetic"}, "notes_on_the_results": {"notes": ["Under pressure the cell's shape doesn't follow smoothly, so the numbers that follow may be far off, and don't count as results. With 2% less and more volume (steps of 0.02 in ln V), and the shape and atoms relaxed, in the same magnetic order, the pressure changes by +2.03 and −1.31 GPa, which is a bulk modulus of 83.4 GPa. Each 1% of volume changes a by 0.55% and c by −0.09%. The integral of the spin density's size, which is 0.23 μB per atom, changes by −17.97% when squeezed and by +15.75% when stretched, so d ln m/d ln V is 8.43.", "The remaining notes are on the crystal's structure and ground state.", "Only some starts reach its moments, and DFT often gives such a metal moments that the real one lacks, so this one's may not be real."]}, "run_times": {"this_property": ["r²SCAN relaxation in a fixed cell, 10 runs (14 atoms, 360 k-points, spin-polarised): from 83 s (3 steps) to 2.6 min (4 steps) on 16 vCPUs (Intel Xeon), summing to 20 min."]}}